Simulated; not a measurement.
{"formula": "Sn3S4", "space_group": "R-3m", "property": "one free layer's structure and bands, and the energy to peel it off the crystal", "method": {"name": "r²SCAN+rVV10", "program": "dft", "known_error": "In our tests its exfoliation energies lay within the wide scatter of measurements for three crystals and 35% under the one measurement for a fourth, and of gapless layers only graphene has been compared, whose work function it put 0.3 eV too low."}, "notes": ["The layer's values leave out spin–orbit coupling.", "The shortest contact between the crystal's layers is S–S.", "The layer was relaxed with about 14 Å of vacuum between its images, keeping its symmetry, and wasn't tested for distortions or unstable vibrations. Its cell is converged to about 0.3% by its stress, with any steps made between relaxations in fixed cells.", "The space group and the ground state are the bulk crystal's, as are the sizes of the errors in the later notes, though their warnings about the method hold for the layer too."], "values": {"exfoliation_energy_meV_per_Å2": 19.7, "exfoliation_energy_meV_per_atom": 37, "layer_band_gap_eV": 0.0, "layer_states_at_fermi_level_per_eV_per_atom": 0.35, "layer_work_function_eV": 5.47, "layer_magnetic_order": "none", "layer_thickness_between_outermost_nuclei_Å": 9.6, "layer_strain_when_freed_percent": -0.3, "layer_spacing_in_the_crystal_Å": 12.39, "shortest_contact_between_layers_Å": 3.64}, "structure": {"free_layer": {"layer_group_in_its_standard_setting": "p-3m1", "cell": {"a": 3.902, "b": 3.902, "gamma": 120.0}, "columns": ["element", "x", "y", "height_Å"], "atoms": [["Sn", 0.3333, 0.6667, -3.466], ["Sn", 0.0, 0.0, 0.0], ["Sn", 0.6667, 0.3333, 3.466], ["S", 0.0, 0.0, -4.8], ["S", 0.6667, 0.3333, -1.539], ["S", 0.3333, 0.6667, 1.539], ["S", 0.0, 0.0, 4.8]], "relaxed_in": "r²SCAN+rVV10"}, "bulk_crystal": {"cell": {"a": 3.913, "c": 37.184}, "sites": [["Sn", "3a", 0, 0, 0], ["Sn", "6c", 0, 0, 0.2407], ["S", "6c", 0, 0, 0.1283], ["S", "6c", 0, 0, 0.3748]], "relaxed_in": "r²SCAN+rVV10", "starting_structure": "a calculated one from the Alexandria database"}}, "ground_state": {"method": "r²SCAN+rVV10", "program": "dft", "energy_above_hull_meV_per_atom": 97, "magnetic_order": "none"}, "run_times": {"this_property": ["r²SCAN+rVV10 single point, 5 runs (7 atoms, 1,176 k-points): 11 to 22 s each on 16 vCPUs (AMD EPYC), summing to 77 s.", "r²SCAN+rVV10 single point, 2 runs (7 atoms, 196 k-points, cell with vacuum): 11 s each on 4 vCPUs (AMD EPYC).", "r²SCAN+rVV10 relaxation in a fixed cell, 3 runs (7 atoms, 196 k-points, cell with vacuum): from 7 s to 8 s (both of those: 5 steps) on 16 vCPUs (AMD EPYC), summing to 22 s.", "r²SCAN+rVV10 single point with band energies (7 atoms, 196 k-points, bands at 121 k-points, cell with vacuum): 9 s on 16 vCPUs (AMD EPYC).", "Together these used 30 vCPU-minutes."]}}